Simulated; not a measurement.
{"formula": "Co6Ge2Si", "space_group": "Amm2", "property": "relaxed structure and formation energy", "method": {"name": "r²SCAN", "program": "dft", "known_error": "On magnetic metals in our tests, it missed measured formation enthalpies by 0.08 eV per atom and volumes by 2% on average. Its competing phases and elements may have used one too. Put on one zero, their energies agreed within 0.13 meV per atom in nine of ten, but about one magnetic run in fifty ended in another state."}, "notes": ["A learned potential took the relaxation's first steps, and DFT finished it. No distortion of lower symmetry was looked for, except any that an order of spins or orbitals brings, so the crystal may be unstable against one.", "The hull is built from a list of measured and predicted phases of these elements, in the same method. Most of those were relaxed by a learned potential and then loosely by DFT, which in a few left the potential's cell as it was.", "In our tests the cohesive energies of 22 transition metals missed by 0.4 eV per atom on average, and a compound carries its elements' errors in proportion.", "The states at the Fermi level are averaged over about 0.1 eV.", "A label such as Co1 counts that element's sites, in the structure's order.", "Our list of phases has no other structure of this formula, so none was compared.", "r²SCAN puts the magnetic metals Cr, Fe and Co too low in energy beside many of their compounds, so one that has been made can seem unstable, most of all where that element is among its competing phases. In our tests, the formation energies of CoSb, Co₂P, Zr₂Co, HfCo₂, FeGe, FeSi and Cr₃Si lay about 0.1 to 0.2 eV per atom above measured ones, but those of Pt's alloys with Cr or Fe (CrPt₃, FePt, FePt₃ and Fe₃Pt) lay about as far below.", "r²SCAN can give a metal moments that are too large, or that the real one lacks, and can choose the wrong order."], "caution": "Some of these results are doubtful; see the notes after them.", "values": {"formation_energy_eV_per_atom": -0.054, "energy_above_hull_meV_per_atom": 99, "cohesive_energy_eV_per_atom": 4.59, "band_gap_eV": 0.0, "states_at_fermi_level_per_eV_per_atom": 0.44, "unenhanced_sommerfeld_coefficient_mJ_per_K2_per_mol_of_atoms": 1.04, "density_g_per_cm3": 8.55, "volume_Å3_per_atom": 11.37, "magnetic_order": "antiferromagnetic", "kind_of_order_is_decided_in_this_method": false, "net_moment_μB_per_formula_unit": 0.0, "dimensions_of_bonding": 3, "is_polar": true, "nearest_neighbours_Å": {"Co–Si": 2.29, "Co–Ge": 2.38, "Co–Co": 2.48}, "neighbours": {"Co1": "2 Si at 2.32 Å, 2 Ge at 2.38 Å and 8 Co (2 at 2.50, 4 at 2.60 and 2 at 2.72 Å) [anticuboctahedron]", "Co2": "8 Co (4 at 2.48, 2 at 2.50 and 2 at 2.72 Å), 4 Ge at 2.58 Å and 1 Si at 2.69 Å", "Co3": "2 Si at 2.29 Å, 2 Ge at 2.41 and 2.43 Å and 9 Co at 2.48 to 2.83 Å", "Co4": "1 Si at 2.33 Å, 4 Ge (2 at 2.43 and 2 at 2.46 Å) and 8 Co (2 at 2.60, 4 at 2.72 and 2 at 2.77 Å)", "Ge": "9 Co at 2.38 to 2.58 Å and 2 Ge at 2.72 Å", "Si": "9 Co (8 at 2.29 to 2.33 and 1 at 2.69 Å) and 2 Si at 2.72 Å"}, "shortest_distances_of_other_pairs_Å": {"Ge–Si": 3.87}, "lowest_mixture_of_other_formulas": [{"formula": "CoGe", "space_group": "Pnma", "share_of_atoms": 0.444, "formation_energy_eV_per_atom": -0.104, "structure_is_by_analogy": true}, {"formula": "Co3Si", "space_group": "Fm-3m", "share_of_atoms": 0.444, "formation_energy_eV_per_atom": -0.24, "structure_is_by_analogy": true}, {"formula": "Co", "share_of_atoms": 0.111}], "energy_above_that_mixture_meV_per_atom": 99}, "structure": {"cell": {"a": 2.722, "b": 11.279, "c": 6.668}, "sites": [["Co", "2a", 0, 0, 0], ["Co", "2b", 0.5, 0, 0.3145], ["Co", "4d", 0, 0.1255, 0.5405], ["Co", "4e", 0.5, 0.1831, 0.8803], ["Ge", "4d", 0, 0.1796, 0.1881], ["Si", "2b", 0.5, 0, 0.7184]], "relaxed_in": "r²SCAN", "before_relaxation": {"source": "a calculated one from the Open Quantum Materials Database", "space_group": "P-62m", "cell": {"a": 6.628, "c": 2.717}, "sites": [["Co", "3f", 0.2835, 0, 0], ["Co", "3g", 0.6311, 0, 0.5], ["Ge", "2c", "1/3", "2/3", 0], ["Si", "1b", 0, 0, 0.5]]}}, "notes_on_the_results": {"notes": ["The crystal's relaxation began in space group P-62m with 9 atoms in the primitive cell, and didn't keep that symmetry.", "The formation energy is relative to ferromagnetic fcc Co (lower in r²SCAN than its usual form), diamond Ge and diamond Si.", "The magnetic order is undecided, since the lowest states are too close to rank with confidence."]}, "run_times": {"relaxation_and_ground_state": ["The learned potential PET-OMat, first guess at the structure, which DFT may not use (9 atoms): 8 s on 4 vCPUs (Intel Xeon).", "r²SCAN single point, 11 runs (9 atoms): from 13 s (540 k-points, light settings) to 55 s (540 k-points, spin-polarised, light settings) on 4 vCPUs (AMD EPYC), summing to 6.5 min.", "r²SCAN single point, 12 runs (spin-polarised): from 21 s (18 atoms, 288 k-points, light settings) to 87 s (36 atoms, 180 k-points, light settings) on 16 vCPUs (AMD EPYC), summing to 8.2 min.", "r²SCAN relaxation, 8 runs (spin-polarised): from 14 s (9 atoms, 504 k-points, 5 steps) to 3.3 min (18 atoms, 224 k-points, 8 steps) on 16 vCPUs (AMD EPYC), summing to 12 min.", "r²SCAN single point (9 atoms, 540 k-points, spin-polarised, light settings): 4.8 min on 4 vCPUs (AMD EPYC).", "r²SCAN relaxation, with its SCF unconverged (18 atoms, 240 k-points, spin-polarised): 5.7 min on 16 vCPUs (AMD EPYC).", "r²SCAN relaxation (18 atoms, 240 k-points, spin-polarised, 19 steps): 65 min on 32 vCPUs (AMD EPYC).", "r²SCAN single point with band energies (18 atoms, 576 k-points, bands at 207 k-points, spin-polarised): 2.9 min on 16 vCPUs (AMD EPYC).", "Together these used 43 vCPU-hours."]}}